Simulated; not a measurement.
{"material": "Pt₃Sn(111) on Nb₂O₅(110) (B-type pentoxide structure)", "family": "metal films on oxides and halides", "design": {"metal": "Pt3Sn(111)", "substrate": "Nb2O5(110)"}, "interface": "Pt₃Sn(111) on Nb₂O₅(110) (B-type pentoxide structure)", "metal_structure": "L1₂", "model": "A clean film on a clean face, at 0 K. It is strained to a common cell with at least six of its atoms to a layer, and never to a smaller one or a multiple of that, even where the two lattices match, so it usually meets the face at many different sites. The work of adhesion is the work to part them, or twice the metal's surface energy if that is less. The contact angle follows from it by the Young–Dupré equation.", "method": "r²SCAN+rVV10 with PAW at 450 eV, in the DFT code. The learned potential PET-MAD searched for the face's reconstruction and the film's placing, and DFT relaxed the lowest that it found, with the ceramic's lower half held and the film's outer layers rigid. There is no dipole correction. Each material's crystal and surface energy, and an insulator's band edges, were calculated once beforehand, and aren't among this design's timed runs.", "check_against_measurements": {"summary": "The work of adhesion was compared with published wetting, mostly read at second hand (Harding 1970, Ogino 1973, Li 1992, Gladkikh 2015, and others). Nearly all is of liquid drops, whose works were divided by 0.78, the median ratio of the liquids' measured tensions to the calculated surface energies. On 46 pairs, changes were 0.73 J/m² off, against 0.84 for predicting none, but changes of substrate alone were no better than predicting none, and Fe, Co and Ni on silica came out about 1 J/m² too low. So the least change is supported only for a change of metal. A single contact angle, fitted to all pairs, does better, at 0.60. Pairs that reacted in the laboratory were left out, though some are allowed here, such as Ti on MgO. The angle was not scored, and the height and the barrier are unchecked. Three pairs that were found later, on Y₂O₃ and BaTiO₃, were missed by 0.4 to 0.6 J/m², and leave those figures nearly as they are. Only 16 of the listed crystals were compared, so the rest are unchecked, as are films of Sb, Bi and compounds.", "properties": {"work of adhesion": {"bar": "missed, with an error in a change of 0.73 J/m² where at most 0.45 was allowed, and 73% of signs right where 80% were needed", "least_change_taken_as_resolved": "0.8 J/m²"}}, "failed": {"a work of adhesion's change between two substrates": "an error in a change of 0.68 J/m², against a bar of 0.45 and 0.60 for predicting no change"}}, "warnings": ["There is no Hubbard U, and no spin unless the metal is a magnet, so electrons that pass to the oxide's cations are poorly described.", "The film is perfectly ordered, and none of its elements is let gather at a face. Its contact angle is only formal."], "work_of_adhesion_J_per_m2": 0.94, "work_to_part_J_per_m2": 0.94, "work_to_part_before_sides_relax_J_per_m2": 1.52, "work_to_part_by_PET_MAD_J_per_m2": 0.52, "given_back_as_sides_relax_J_per_m2": {"film": 0.12, "ceramic": 0.47}, "contact_angle_degrees": 117, "metal_surface_energy_J_per_m2": 1.71, "ceramic_surface_energy_mean_of_both_faces_J_per_m2": 1.24, "first_layer_above_highest_ceramic_atom_angstrom": 2.17, "first_layer_to_nearest_ceramic_atom": {"Pt–O": {"least_angstrom": 2.2, "mean_angstrom": 3.08, "film_atoms": 12, "film_atoms_near_the_least": 2, "near_means_within_angstrom": 0.35}, "Pt–Nb": {"least_angstrom": 2.63, "mean_angstrom": 3.45, "film_atoms": 12, "film_atoms_near_the_least": 3, "near_means_within_angstrom": 0.35}, "Sn–O": {"least_angstrom": 2.19, "mean_angstrom": 2.55, "film_atoms": 4, "film_atoms_near_the_least": 3, "near_means_within_angstrom": 0.35}, "Sn–Nb": {"least_angstrom": 3.25, "mean_angstrom": 3.47, "film_atoms": 4, "film_atoms_near_the_least": 4, "near_means_within_angstrom": 0.35}}, "in_the_top_angstrom_of_a_cell_of_the_bare_face": "2 O and 1 Nb", "area_angstrom2": 110.4, "film_principal_strains": [0.0181, -0.0267], "angle_as_laid_between_film_shortest_in_plane_bond_and_face_shortest_repeat_degrees": 0.0, "k_mesh": [5, 2, 1], "electron_barrier_with_HSE06_edges_eV": 1.53, "ceramic_HSE06_gap_on_its_mesh_eV": 4.18, "barrier_range_over_the_middle_atoms_eV": 0.86, "barrier_definition": "The bulk's HSE06 conduction edge, lined up on the electrostatic potential at the slab's middle atoms, less the slab's r²SCAN+rVV10 Fermi level. The range is the span of those atoms' line-ups. That span is between single sites of a thin, relaxed slab, and isn't the mean's error. In 173 test designs the innermost atoms alone moved the mean by at most about 0.25 eV.", "bulk_HSE06_and_r2SCAN_edges_seconds_on_16_CPUs": 34, "crystals": ["Nb₂O₅ is indexed in C2/c, with a = 12.775 Å, b = 4.868 Å, c = 5.549 Å, β = 105.1°, as DFT relaxed it. It started from the Crystallography Open Database's entry 1528678, which PET-MAD relaxed first.", "Pt₃Sn is indexed in Pm-3m, with a = 4.010 Å, as DFT relaxed it. It started from the Crystallography Open Database's entry 1523555, which PET-MAD relaxed first."], "structure_relaxed_by_PET_MAD": {"cell_angstrom": [[5.549, 0.0, 0.0], [0.568, 19.892, 0.0], [0.0, 0.0, 28.725]], "elements": ["O", "O", "O", "Nb", "Nb", "Nb", "O", "O", "O", "O", "O", "O", "O", "O", "O", "Nb", "Nb", "Nb", "O", "O", "O", "O", "O", "O", "Nb", "Nb", "Nb", "O", "O", "O", "O", "O", "O", "O", "O", "O", "Nb", "Nb", "Nb", "O", "O", "O", "O", "O", "O", "Nb", "Nb", "Nb", "O", "O", "O", "O", "O", "O", "O", "O", "O", "Nb", "Nb", "Nb", "O", "O", "O", "O", "O", "O", "Nb", "Nb", "Nb", "O", "O", "O", "O", "O", "O", "O", "O", "O", "Nb", "Nb", "Nb", "O", "O", "O", "Pt", "Pt", "Pt", "Pt", "Pt", "Pt", "Pt", "Pt", "Pt", "Pt", "Pt", "Pt", "Sn", "Sn", "Sn", "Sn", "Pt", "Pt", "Pt", "Pt", "Pt", "Pt", "Pt", "Pt", "Pt", "Pt", "Pt", "Pt", "Sn", "Sn", "Sn", "Sn", "Pt", "Pt", "Pt", "Pt", "Pt", "Pt", "Pt", "Pt", "Pt", "Pt", "Pt", "Pt", "Sn", "Sn", "Sn", "Sn", "Pt", "Pt", "Pt", "Pt", "Pt", "Pt", "Pt", "Pt", "Pt", "Pt", "Pt", "Pt", "Sn", "Sn", "Sn", "Sn"], "positions_angstrom": [[5.2, 4.59, 5.5], [3.54, 11.22, 5.5], [1.88, 17.851, 5.5], [0.198, 2.82, 6.123], [4.086, 9.451, 6.123], [2.426, 16.082, 6.123], [0.238, 0.98, 5.635], [4.127, 7.611, 5.635], [2.467, 14.241, 5.635], [2.701, 0.565, 6.574], [1.041, 7.196, 6.574], [4.93, 13.827, 6.574], [1.877, 3.055, 6.653], [5.766, 9.686, 6.653], [4.106, 16.317, 6.653], [4.892, 6.073, 6.728], [3.232, 12.704, 6.728], [1.572, 19.334, 6.728], [4.564, 2.692, 7.504], [2.904, 9.323, 7.504], [1.244, 15.953, 7.504], [3.436, 5.454, 7.614], [1.776, 12.084, 7.614], [5.664, 18.715, 7.614], [2.927, 1.779, 7.975], [1.267, 8.409, 7.975], [5.156, 15.04, 7.975], [0.596, 5.135, 8.11], [4.485, 11.765, 8.11], [2.825, 18.396, 8.11], [1.062, 0.92, 8.455], [4.951, 7.551, 8.455], [3.291, 14.182, 8.455], [3.86, 0.566, 9.093], [2.2, 7.197, 9.093], [0.54, 13.828, 9.093], [2.033, 5.09, 9.238], [0.373, 11.721, 9.238], [4.262, 18.351, 9.238], [2.501, 3.235, 9.247], [0.841, 9.866, 9.247], [4.73, 16.496, 9.247], [5.349, 2.89, 10.306], [3.648, 9.542, 10.268], [1.951, 16.186, 10.319], [0.172, 1.114, 10.199], [4.044, 7.751, 10.182], [2.377, 14.347, 10.183], [3.893, 5.542, 10.29], [2.233, 12.199, 10.256], [0.587, 18.766, 10.381], [1.149, 5.264, 10.956], [5.022, 11.858, 10.946], [3.382, 18.528, 10.995], [1.649, 1.008, 11.327], [5.526, 7.713, 11.281], [3.883, 14.317, 11.214], [4.79, 4.434, 11.523], [3.074, 11.02, 11.49], [1.561, 17.63, 11.526], [4.434, 0.774, 11.766], [2.734, 7.394, 11.729], [1.085, 13.996, 11.738], [3.294, 3.488, 12.237], [1.502, 10.162, 12.122], [5.743, 16.702, 12.435], [2.933, 0.188, 12.575], [1.223, 6.785, 12.529], [5.089, 13.345, 12.468], [0.413, 3.185, 12.921], [4.208, 9.789, 12.898], [2.885, 16.484, 12.83], [5.051, 5.679, 12.851], [3.356, 12.27, 12.808], [1.802, 18.868, 13.128], [2.024, 5.398, 13.663], [5.861, 11.983, 13.734], [4.359, 18.648, 13.726], [2.006, 3.478, 13.613], [0.278, 10.078, 13.543], [4.371, 16.718, 13.743], [2.665, 1.498, 13.981], [1.045, 8.216, 13.921], [4.736, 14.607, 13.888], [8.022, 0.955, 16.093], [6.084, 16.276, 16.253], [9.08, 11.493, 16.307], [5.911, 6.258, 16.396], [7.272, 3.635, 16.279], [4.815, 18.718, 16.255], [7.364, 13.773, 16.382], [4.532, 8.851, 16.327], [5.348, 1.385, 16.411], [8.822, 16.384, 16.241], [6.342, 11.059, 16.149], [8.686, 6.269, 16.368], [4.495, 3.896, 16.125], [7.335, 18.608, 15.284], [4.634, 13.917, 15.92], [7.398, 8.603, 15.981], [5.891, 2.978, 18.64], [8.948, 17.856, 18.607], [5.996, 12.817, 18.574], [8.739, 7.899, 18.642], [4.471, 5.367, 18.636], [7.086, 0.421, 18.535], [4.706, 15.338, 18.556], [7.468, 10.384, 18.587], [8.687, 2.844, 18.536], [6.188, 17.878, 18.598], [8.792, 12.926, 18.652], [5.982, 7.954, 18.593], [7.276, 5.404, 18.572], [4.245, 0.372, 18.562], [7.468, 15.386, 18.57], [4.676, 10.418, 18.522], [8.63, 4.566, 20.91], [6.282, 19.485, 20.91], [8.915, 14.512, 20.91], [5.998, 9.539, 20.91], [4.398, 2.079, 20.91], [7.598, 16.998, 20.91], [4.682, 12.025, 20.91], [7.314, 7.052, 20.91], [5.856, 4.566, 20.91], [9.057, 19.485, 20.91], [6.14, 14.512, 20.91], [8.772, 9.539, 20.91], [7.172, 2.079, 20.91], [4.824, 16.998, 20.91], [7.456, 12.025, 20.91], [4.54, 7.052, 20.91], [8.536, 1.251, 23.225], [6.188, 16.17, 23.225], [8.82, 11.197, 23.225], [5.903, 6.224, 23.225], [7.22, 3.737, 23.225], [4.872, 18.656, 23.225], [7.504, 13.683, 23.225], [4.587, 8.71, 23.225], [5.761, 1.251, 23.225], [8.962, 16.17, 23.225], [6.046, 11.197, 23.225], [8.678, 6.224, 23.225], [4.445, 3.737, 23.225], [7.646, 18.656, 23.225], [4.729, 13.683, 23.225], [7.362, 8.71, 23.225]]}, "structure_relaxed_by_DFT": {"cell_angstrom": [[5.549, 0.0, 0.0], [0.568, 19.892, 0.0], [0.0, 0.0, 28.725]], "elements": ["O", "O", "O", "Nb", "Nb", "Nb", "O", "O", "O", "O", "O", "O", "O", "O", "O", "Nb", "Nb", "Nb", "O", "O", "O", "O", "O", "O", "Nb", "Nb", "Nb", "O", "O", "O", "O", "O", "O", "O", "O", "O", "Nb", "Nb", "Nb", "O", "O", "O", "O", "O", "O", "Nb", "Nb", "Nb", "O", "O", "O", "O", "O", "O", "O", "O", "O", "Nb", "Nb", "Nb", "O", "O", "O", "O", "O", "O", "Nb", "Nb", "Nb", "O", "O", "O", "O", "O", "O", "O", "O", "O", "Nb", "Nb", "Nb", "O", "O", "O", "Pt", "Pt", "Pt", "Pt", "Pt", "Pt", "Pt", "Pt", "Pt", "Pt", "Pt", "Pt", "Sn", "Sn", "Sn", "Sn", "Pt", "Pt", "Pt", "Pt", "Pt", "Pt", "Pt", "Pt", "Pt", "Pt", "Pt", "Pt", "Sn", "Sn", "Sn", "Sn", "Pt", "Pt", "Pt", "Pt", "Pt", "Pt", "Pt", "Pt", "Pt", "Pt", "Pt", "Pt", "Sn", "Sn", "Sn", "Sn", "Pt", "Pt", "Pt", "Pt", "Pt", "Pt", "Pt", "Pt", "Pt", "Pt", "Pt", "Pt", "Sn", "Sn", "Sn", "Sn"], "positions_angstrom": [[5.2, 4.59, 5.5], [3.54, 11.22, 5.5], [1.88, 17.851, 5.5], [0.198, 2.82, 6.123], [4.086, 9.451, 6.123], [2.426, 16.082, 6.123], [0.238, 0.98, 5.635], [4.127, 7.611, 5.635], [2.467, 14.241, 5.635], [2.701, 0.565, 6.574], [1.041, 7.196, 6.574], [4.93, 13.827, 6.574], [1.877, 3.055, 6.653], [5.766, 9.686, 6.653], [4.106, 16.317, 6.653], [4.892, 6.073, 6.728], [3.232, 12.704, 6.728], [1.572, 19.334, 6.728], [4.564, 2.692, 7.504], [2.904, 9.323, 7.504], [1.244, 15.953, 7.504], [3.436, 5.454, 7.614], [1.776, 12.084, 7.614], [5.664, 18.715, 7.614], [2.927, 1.779, 7.975], [1.267, 8.409, 7.975], [5.156, 15.04, 7.975], [0.596, 5.135, 8.11], [4.485, 11.765, 8.11], [2.825, 18.396, 8.11], [1.062, 0.92, 8.455], [4.951, 7.551, 8.455], [3.291, 14.182, 8.455], [3.86, 0.566, 9.093], [2.2, 7.197, 9.093], [0.54, 13.828, 9.093], [2.033, 5.09, 9.238], [0.373, 11.721, 9.238], [4.262, 18.351, 9.238], [2.501, 3.235, 9.247], [0.841, 9.866, 9.247], [4.73, 16.496, 9.247], [5.358, 2.892, 10.286], [3.657, 9.563, 10.244], [1.948, 16.212, 10.272], [0.167, 1.11, 10.199], [4.028, 7.767, 10.171], [2.362, 14.366, 10.17], [3.888, 5.545, 10.277], [2.217, 12.207, 10.249], [0.576, 18.772, 10.357], [1.145, 5.26, 10.93], [5.009, 11.875, 10.913], [3.38, 18.523, 10.976], [1.641, 0.988, 11.327], [5.52, 7.709, 11.255], [3.873, 14.331, 11.181], [4.8, 4.443, 11.511], [3.051, 11.02, 11.496], [1.547, 17.631, 11.509], [4.425, 0.765, 11.752], [2.73, 7.418, 11.696], [1.081, 14.046, 11.7], [3.325, 3.477, 12.206], [1.512, 10.154, 12.131], [5.714, 16.706, 12.391], [2.933, 0.167, 12.581], [1.222, 6.818, 12.519], [5.097, 13.352, 12.43], [0.407, 3.204, 12.91], [4.184, 9.813, 12.894], [2.837, 16.454, 12.77], [5.049, 5.694, 12.84], [3.336, 12.296, 12.784], [1.796, 18.857, 13.117], [2.034, 5.429, 13.599], [5.859, 12.015, 13.607], [4.317, 18.607, 13.734], [2.011, 3.505, 13.572], [0.247, 10.101, 13.555], [4.322, 16.64, 13.688], [2.674, 1.513, 13.929], [1.053, 8.229, 13.881], [4.715, 14.592, 13.857], [8.067, 0.977, 16.052], [6.096, 16.223, 16.156], [9.024, 11.392, 16.193], [5.932, 6.221, 16.309], [7.298, 3.629, 16.188], [4.8, 18.671, 16.137], [7.402, 13.752, 16.262], [4.521, 8.769, 16.191], [5.393, 1.33, 16.294], [8.81, 16.36, 16.142], [6.259, 11.021, 16.129], [8.696, 6.228, 16.245], [4.518, 3.836, 16.092], [7.343, 18.603, 15.292], [4.649, 13.834, 15.912], [7.395, 8.602, 15.959], [5.892, 2.938, 18.533], [8.97, 17.819, 18.512], [6.013, 12.785, 18.46], [8.766, 7.862, 18.529], [4.47, 5.344, 18.532], [7.095, 0.38, 18.441], [4.718, 15.308, 18.457], [7.502, 10.373, 18.524], [8.675, 2.793, 18.457], [6.205, 17.833, 18.484], [8.815, 12.872, 18.53], [6.006, 7.934, 18.49], [7.284, 5.376, 18.5], [4.283, 0.33, 18.459], [7.49, 15.329, 18.488], [4.684, 10.367, 18.414], [8.652, 4.545, 20.811], [6.304, 19.464, 20.811], [8.937, 14.491, 20.811], [6.02, 9.518, 20.811], [4.42, 2.059, 20.811], [7.621, 16.978, 20.811], [4.704, 12.005, 20.811], [7.336, 7.032, 20.811], [5.878, 4.545, 20.811], [9.079, 19.464, 20.811], [6.162, 14.491, 20.811], [8.795, 9.518, 20.811], [7.194, 2.059, 20.811], [4.846, 16.978, 20.811], [7.478, 12.005, 20.811], [4.562, 7.032, 20.811], [8.558, 1.23, 23.126], [6.21, 16.149, 23.126], [8.842, 11.176, 23.126], [5.926, 6.203, 23.126], [7.242, 3.716, 23.126], [4.894, 18.636, 23.126], [7.526, 13.662, 23.126], [4.609, 8.69, 23.126], [5.783, 1.23, 23.126], [8.984, 16.149, 23.126], [6.068, 11.176, 23.126], [8.7, 6.203, 23.126], [4.467, 3.716, 23.126], [7.668, 18.636, 23.126], [4.752, 13.662, 23.126], [7.384, 8.69, 23.126]]}, "run_times": ["search of a film's placings with PET-MAD (148 atoms): 262 s on 16 vCPUs (AMD EPYC).", "r²SCAN+rVV10 relaxation of a slab, 5 runs (64 to 148 atoms): 120 to 931 s each on 16 vCPUs (AMD EPYC, Intel Xeon).", "r²SCAN+rVV10 levels of a slab (148 atoms): 207 s on 16 vCPUs (AMD EPYC)."]}